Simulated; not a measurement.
{"formula": "C6H5N3O3", "space_group": "P2_1/c", "property": "relaxed structure and formation energy", "method": {"name": "r²SCAN+rVV10", "program": "dft", "known_error": "On molecular and organic crystals with hydrogen in our tests, none with a Hubbard U, it put 14 formation energies 0.1 eV per atom below their measured enthalpies, and made volumes 5% too small, on average. Its competing phases and elements may have used any of our builds. Put on one zero, their energies agreed within 0.13 meV per atom in nine of ten, but about one magnetic run in fifty ended in another state."}, "notes": ["The hull is built from a list of measured and predicted phases of these elements, in the same method. Most of those were relaxed by a learned potential and then loosely by DFT, which in a few left the potential's cell as it was.", "The formation energy leaves out zero-point energy, which matters with so much hydrogen, and in our tests those of compounds rich in N–H bonds lay 0.06 to 0.19 eV per atom below their measured enthalpies.", "The cohesive energy is relative to free atoms, and not to free molecules.", "An organic compound can lie far above the hull and still keep, since its bonds change only over high barriers.", "The groups are judged by their atoms' distances, and leave out bonds to metals.", "A label such as C1 counts that element's sites, in the structure's order.", "The formation energy is relative to graphite, H₂ molecules, O₂ molecules and N₂ molecules.", "Our list of phases has no other structure of this formula, so none was compared.", "In a crystal of molecules, the gap in r²SCAN+rVV10 was typically 35 to 45% narrower than by G₀W₀ in our tests."], "values": {"formation_energy_eV_per_atom": -0.091, "energy_above_hull_meV_per_atom": 482, "cohesive_energy_eV_per_atom": 4.85, "band_gap_eV": 2.48, "gap_is_direct": true, "least_direct_gap_eV": 2.48, "density_g_per_cm3": 1.62, "volume_Å3_per_atom": 10.11, "magnetic_order": "none", "covalent_groups_of_non_metals_per_formula_unit": {"C6H5N2": 1, "NO3": 1}, "dimensions_of_bonding": 0, "is_polar": false, "nearest_neighbours_Å": {"H–N": 1.07, "C–H": 1.08, "C–N": 1.16, "O–N": 1.24, "C–C": 1.38}, "neighbours": {"C1 and C5": "1 H at 1.08 Å and 2 C at 1.38 to 1.40 Å (C–C–C 118°)", "C2 and C6": "1 H at 1.08 Å, 1 N at 1.34 Å and 1 C at 1.38 Å (N–C–C 120°)", "C3": "1 N at 1.16 Å and 1 C at 1.43 Å (N–C–C 177°)", "C4": "3 C (2 at 1.40 and 1 at 1.43 Å)", "H1, H2, H4 and H5": "1 C at 1.08 Å", "H3": "1 N at 1.07 Å, facing 1 O at 1.56 Å (N–H···O 172°)", "O1, O2 and O3": "1 N at 1.24 to 1.28 Å", "N1": "1 C at 1.16 Å", "N2": "1 H at 1.07 Å and 2 C at 1.34 Å (C–N–C 123°)", "N3": "3 O (2 at 1.24 and 1 at 1.28 Å)"}, "lowest_mixture_of_other_formulas": [{"formula": "NH4HCO3", "space_group": "Pccn", "share_of_atoms": 0.588, "formation_energy_eV_per_atom": -0.965, "structure_is_from": "the Materials Project"}, {"formula": "C", "share_of_atoms": 0.294}, {"formula": "N2", "space_group": "P4_2/mnm", "share_of_atoms": 0.118, "formation_energy_eV_per_atom": -0.047, "structure_is_from": "the Materials Project"}], "energy_above_that_mixture_meV_per_atom": 482}, "measured": ["Measured at 298 K: a = 6.366 Å, b = 13.287 Å, c = 9.102 Å and β = 103.75° (Zheng, Acta Crystallographica E, 2012; COD 2234953). The relaxed volume is 8.1% smaller. In the measured cell, the relaxed fractional coordinates put every atom but H within 0.09 Å of its measured place, and every H within 0.28 Å. A measured place of H is often rough, above all where it was found with X-rays, which hardly see H and put it too near the atom that it is bonded to.", "Measured: volume 11.00 Å³/atom (298 K, diffraction)."], "structure": {"cell": {"a": 6.131, "b": 13.152, "c": 8.823, "beta": 104.99}, "sites": [["C", "4e", 0.0723, 0.2015, 0.4017], ["C", "4e", 0.089, 0.1959, 0.8753], ["C", "4e", 0.2288, 0.0302, 0.3918], ["C", "4e", 0.2329, 0.1371, 0.3649], ["C", "4e", 0.403, 0.1762, 0.3027], ["C", "4e", 0.4103, 0.2202, 0.7803], ["H", "4e", 0.0278, 0.64, 0.6015], ["H", "4e", 0.0613, 0.6725, 0.0508], ["H", "4e", 0.2614, 0.0798, 0.8044], ["H", "4e", 0.4618, 0.6836, 0.7653], ["H", "4e", 0.4706, 0.6271, 0.2244], ["O", "4e", 0.2381, 0.5385, 0.2882], ["O", "4e", 0.2716, 0.5271, 0.5397], ["O", "4e", 0.268, 0.6751, 0.429], ["N", "4e", 0.2338, 0.5565, 0.9138], ["N", "4e", 0.2551, 0.1603, 0.8168], ["N", "4e", 0.2601, 0.5807, 0.4217]], "relaxed_in": "r²SCAN+rVV10", "before_relaxation": {"source": "a measured one from the Crystallography Open Database", "space_group": "P2_1/c", "cell": {"a": 6.366, "b": 13.287, "c": 9.102, "beta": 103.75}, "sites": [["C", "4e", 0.0815, 0.1966, 0.4008], ["C", "4e", 0.0951, 0.2015, 0.8792], ["C", "4e", 0.2328, 0.027, 0.3858], ["C", "4e", 0.2373, 0.1349, 0.3628], ["C", "4e", 0.3992, 0.1762, 0.3037], ["C", "4e", 0.4045, 0.2214, 0.7851], ["H", "4e", 0.0073, 0.6587, 0.5966], ["H", "4e", 0.0287, 0.6696, 0.0603], ["H", "4e", 0.2587, 0.0962, 0.814], ["H", "4e", 0.4877, 0.6924, 0.7543], ["H", "4e", 0.4974, 0.6352, 0.223], ["O", "4e", 0.2449, 0.5346, 0.2918], ["O", "4e", 0.2608, 0.5264, 0.5326], ["O", "4e", 0.265, 0.671, 0.4246], ["N", "4e", 0.2363, 0.5576, 0.9054], ["N", "4e", 0.2547, 0.1636, 0.8235], ["N", "4e", 0.2572, 0.5777, 0.4191]]}}, "notes_on_the_results": {"notes": ["DFT reaches this structure both by itself and after a learned potential has taken the relaxation's first steps. No distortion of lower symmetry was looked for, except any that an order of spins or orbitals brings, so the crystal may be unstable against one.", "Its volume ends 8% smaller than in the measured structure from which it began. The calculation leaves out thermal and zero-point expansion.", "The strongest bonds, judged by their lengths, form separate C₆H₅N₂ and NO₃ groups, and the shortest contact between those is H–O at 1.56 Å. Between atoms other than H it is O–N at 2.63 Å.", "No moments survive from a start with parallel spins.", "The band gap is direct, at the zone-boundary point k = (0.5, 0, 0). Here k is in the reciprocal axes of the conventional cell."]}, "run_times": {"relaxation_and_ground_state": ["The learned potential PET-MAD, first guess at the structure, which DFT may not use (68 atoms): 23 s on 4 vCPUs (Intel Xeon).", "r²SCAN+rVV10 single point, 2 runs (68 atoms, 12 k-points, spin-polarised): 9 s each on 16 vCPUs (AMD EPYC).", "r²SCAN+rVV10 relaxation, 5 runs (68 atoms): from 11 s (12 k-points, 7 steps) to 28 s (12 k-points, 12 steps) on 16 vCPUs, summing to 95 s.", "r²SCAN+rVV10 single point with band energies, 3 runs (68 atoms, 12 k-points): from 10 s (bands at 17 k-points) to 14 s (bands at 46 k-points) on 16 vCPUs (AMD EPYC), summing to 35 s.", "Together these used 41 vCPU-minutes."]}}